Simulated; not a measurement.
{"formula": "TiAl3", "space_group": "Pm-3m", "property": "lattice thermal conductivity", "of": {"temperature_K": 600}, "method": {"name": "the phonons' Boltzmann equation with three-phonon, four-phonon and isotope scattering but none by electrons, and wave-like tunnelling between branches, on forces from r²SCAN", "program": "The DFT code, phono3py 4.13 and FourPhonon 1.3, with our own scripts for the force constants", "known_error": "In our test on six metals, against the lattice's part in published calculations that have the electrons' scattering, three came within 15% and three were about 2 to 4 times too high, and four carbides and nitrides that we checked for their high values were 4 to 9 times too high."}, "notes": ["The conductivity is a mean over directions, for the perfect lattice as it is at 0 K, whether or not that survives to this temperature.", "The force constants were fitted to the forces in 72 randomly displaced supercells, without the long-range forces of Born charges, which need a gap.", "In r²SCAN the crystal has no gap, or one of under 0.1 eV. Heat that electrons carry, which is most of a good metal's, is left out, and so is their scattering of phonons. In our test, InAs, InSb and black phosphorus, whose calculated gaps are under 0.1 eV, came within 13% of their measured conductivities. Cu, TiC and θ-TaN came within 15% of the lattice's part in published calculations that have that scattering, but W was 4 times as high. Al was about 2 to 3.5 times as high as published even without it. TiN, HfN, TaC and NbC, which were checked for their high values, were 4 to 9 times as high as published lattice parts.", "The strongest bonds set the cubic forces' share, which says little of a loosely held atom.", "The carriers' medians are weighted by the heat that each mode carries, and that of the free path needn't be the product of the other two. These medians follow whichever modes still carry the heat, so more scattering can raise them.", "Branches are counted from the lowest at each wavevector.", "The phonons' mesh has 3,375 wavevectors, and a listed mode's share of the heat is that of all its equivalent wavevectors together. The modes nearest Γ also stand for the longer waves that the mesh misses, so their shares, and those of the lowest frequencies, depend on the mesh. The four-phonon rates are sampled at random, so the lifetime and share of a mode that is scattered mostly that way can be far off.", "Tunnelling between branches is in the conductivity, and is left out of the shares of the heat and of the medians. Tunnelling isn't calculated again for any figure in grains, with one isotope or without four-phonon scattering.", "The grains' walls are taken to scatter every phonon.", "The heat capacity and the diffusivity too are the vibrations' alone.", "The supercells' electrons are smeared by 0.2 eV, which weakens any anomaly that comes from the Fermi surface.", "Wavevectors q are in the reciprocal axes of the conventional cell."], "caution": "The crystal's structure or ground state is in some doubt; see the notes after the results.", "values": {"conductivity_W_per_m_K": 13, "isotopically_pure_conductivity_W_per_m_K": 13, "conductivity_in_100_nm_grains_W_per_m_K": 11, "lattice_thermal_diffusivity_mm2_per_s": 4.9, "isochoric_heat_capacity_MJ_per_m3_K": 2.59, "heat_carriers": {"median_free_path_nm": 9.8, "median_speed_km_per_s": 3.3, "median_lifetime_ps": 3.5, "percent_of_heat_capacity_that_carries_half_the_heat": 11}, "frequency_below_which_heat_is_carried_cm-1": {"50%": 189, "90%": 286}, "percent_of_heat_by_frequency_cm-1": {"0 to 50": 7, "50 to 100": 9, "100 to 150": 13, "150 to 200": 27, "200 to 250": 17, "250 to 300": 21, "300 to 350": 5}, "percent_of_heat_by_branch": {"1": 18, "2": 18, "3": 25, "4": 5, "5": 6, "6": 10, "7 to 12": 18}, "modes_that_carry_the_most_heat": [{"branch": 3, "at": "q = (1/15, 0, 0)", "equivalent_wavevectors": 6, "frequency_cm-1": 43, "speed_km_per_s": 7.6, "lifetime_ps": 29, "percent_of_heat": 3.0}, {"branch": 3, "at": "q = (1/15, 1/15, 0)", "equivalent_wavevectors": 12, "frequency_cm-1": 65, "speed_km_per_s": 8.0, "lifetime_ps": 8.0, "percent_of_heat": 1.5}, {"branch": 3, "at": "q = (1/5, 2/15, 1/15)", "equivalent_wavevectors": 48, "frequency_cm-1": 163, "speed_km_per_s": 6.8, "lifetime_ps": 3.1, "percent_of_heat": 1.3}, {"branch": 3, "at": "q = (4/15, 2/15, 1/15)", "equivalent_wavevectors": 48, "frequency_cm-1": 189, "speed_km_per_s": 5.5, "lifetime_ps": 3.9, "percent_of_heat": 1.1}, {"branch": 3, "at": "q = (2/15, 1/15, 0)", "equivalent_wavevectors": 24, "frequency_cm-1": 99, "speed_km_per_s": 7.6, "lifetime_ps": 3.7, "percent_of_heat": 1.0}, {"branch": 3, "at": "q = (1/5, 2/15, 2/15)", "equivalent_wavevectors": 24, "frequency_cm-1": 179, "speed_km_per_s": 6.3, "lifetime_ps": 5.3, "percent_of_heat": 1.0}, {"branch": 1, "at": "q = (1/15, 1/15, 0)", "equivalent_wavevectors": 12, "frequency_cm-1": 35, "speed_km_per_s": 4.3, "lifetime_ps": 16, "percent_of_heat": 0.9}, {"branch": 3, "at": "q = (2/15, 1/15, 1/15)", "equivalent_wavevectors": 24, "frequency_cm-1": 110, "speed_km_per_s": 7.7, "lifetime_ps": 2.9, "percent_of_heat": 0.8}], "heat_capacity_weighted_anharmonic_linewidth_percent_of_frequency": 0.92, "cubic_forces_at_classical_thermal_displacements_percent_of_harmonic": 19, "four_phonon_percent_of_heat_carrying_phonons_scattering": 24, "tunnelling_percent_of_conductivity": 2}, "structure": {"cell": {"a": 3.956}, "sites": [["Ti", "1a", 0, 0, 0], ["Al", "3c", 0, 0.5, 0.5]], "relaxed_in": "r²SCAN", "starting_structure": "a calculated one from the Materials Cloud three-dimensional crystals database, as copied in the data set Massive Atomic Diversity"}, "ground_state": {"method": "r²SCAN", "program": "dft", "energy_above_hull_meV_per_atom": 33, "magnetic_order": "none"}, "notes_on_the_results": {"notes": ["The conductivity would be 56% higher without four-phonon scattering, and 5% lower in the relaxation-time approximation. The rise without four-phonon scattering is more than those collisions' share suggests, partly since it rests on modes with little other scattering, which are sampled coarsely.", "Our own correction for the longest sound waves, which phono3py's mesh samples poorly, gives 3% of the conductivity.", "A separate calculation of its harmonic spectrum, by frozen waves, found no imaginary mode at its own wavevectors.", "The remaining notes are on the crystal's structure and ground state.", "The crystal lies 33 meV per atom above another structure of this formula, in space group I4/mmm."]}, "run_times": {"this_property": ["Drawing of randomly displaced supercells: 1 s on 4 vCPUs (Intel Xeon).", "r²SCAN single point, 70 runs: from 6 s (20 atoms, 60 k-points) to 21 s (32 atoms, 80 k-points) on 16 vCPUs (AMD EPYC), summing to 12 min.", "r²SCAN single point, 6 runs (16 atoms): from 14 s (4×4×4 k-mesh) to 15 s (75 k-points) on 4 vCPUs (AMD EPYC), summing to 88 s.", "phono3py and FourPhonon, phonon Boltzmann transport with three-phonon scattering and randomly sampled four-phonon processes, after a fit of force constants to given forces (4 atoms, 3,375 three-phonon q-points): 1.8 min on 16 vCPUs (AMD EPYC).", "Together these used 3.7 vCPU-hours."]}}